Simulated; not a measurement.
{"formula": "Sr2MgNi3As4", "space_group": "P-4m2", "property": "Bader charges", "method": {"name": "r²SCAN, with Bader's analysis of the density", "program": "our DFT code", "known_error": "In our tests on over 100 crystals, our DFT code's and VASP's mean charges of an element differed by 0.01 e in the median, and by about 0.3 e at most, in perchlorates, where our DFT code's match a calculation with all the electrons."}, "notes": ["Sites are numbered by element in the order of the structure's list, and are given only where an element's atoms differ by 0.05 e or more.", "A Bader charge is not an oxidation state: in a salt it's usually smaller, and in an alloy it also counts how the atoms share the space.", "Our own script averages the atoms' charges, and gives any maximum of the density on a bond between two like atoms of a non-metal or metalloid to those atoms.", "Electrons between the atoms, as in an electride, count as an atom's unless the density has a maximum there."], "values": {"mean_charges_e": {"Sr": 1.39, "Mg": 1.6, "Ni": -0.14, "As": -0.99}, "charges_of_unlike_sites_e": {"Ni1": -0.2, "Ni2": -0.11, "As1": -0.47, "As2": -0.48, "As3": -1.5}, "mean_basin_volumes_Å3": {"Sr": 17.6, "Mg": 6.0, "Ni": 15.0, "As": 24.4}}, "structure": {"cell": {"a": 4.266, "c": 10.111}, "sites": [["Sr", "2g", 0, 0.5, 0.2633], ["Mg", "1a", 0, 0, 0], ["Ni", "1b", 0.5, 0.5, 0], ["Ni", "2g", 0, 0.5, 0.6087], ["As", "1c", 0.5, 0.5, 0.5], ["As", "1d", 0, 0, 0.5], ["As", "2g", 0, 0.5, 0.8533]], "relaxed_in": "r²SCAN", "starting_structure": "a calculated one from the Alexandria database"}, "ground_state": {"method": "r²SCAN", "program": "our DFT code", "energy_above_hull_meV_per_atom": 80, "magnetic_order": "none"}, "run_times": {"this_property": ["Our DFT code, r²SCAN single point with Bader charges (10 atoms, 486 k-points): 55 s on 4 vCPUs (AMD EPYC)."]}}